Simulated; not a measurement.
{"formula": "CaIn2SnBr6", "space_group": "R3", "property": "electric field gradients and quadrupole couplings", "method": {"name": "r²SCAN+rVV10", "program": "dft", "known_error": "In our tests on 74 crystals, 83 quadrupole couplings of various elements lay typically 10% from the measured ones, and within 25% four times in five, though small ones can be far off."}, "notes": ["The gradients are for atoms at rest. Vzz is the tensor's principal value of largest size. A coupling is the size of eQVzz/h, for the isotope's tabulated quadrupole moment Q (Stone, IAEA, INDC(NDS)-0833, 2021). A site's number counts its element's sites in the structure's order.", "Spin–orbit coupling is left out, which can move the gradients at and beside In and Sn. In our tests it moved some heavy elements' by next to nothing, and Bi's in Bi₂Se₃ by over half.", "The remaining notes are on the crystal's structure and ground state.", "The gap of a halide in r²SCAN+rVV10 is typically 25 to 35% too narrow, by our tests."], "values": {"sites": {"Ca": {"Vzz_1e21_V_per_m2": 0.52, "asymmetry": 0.0, "isotope": "43Ca", "quadrupole_coupling_size_MHz": 0.511, "highest_NQR_line_MHz": 0.109}, "In1": {"Vzz_1e21_V_per_m2": 0.038, "asymmetry": 0.0, "isotope": "115In", "quadrupole_coupling_size_MHz": 0.708, "highest_NQR_line_MHz": 0.118}, "In2": {"Vzz_1e21_V_per_m2": 1.45, "asymmetry": 0.0, "isotope": "115In", "quadrupole_coupling_size_MHz": 27.0, "highest_NQR_line_MHz": 4.5}, "Sn": {"Vzz_1e21_V_per_m2": 1.44, "asymmetry": 0.0}, "Br1": {"Vzz_1e21_V_per_m2": 12.6, "asymmetry": 0.25, "Vzz_axis": "towards a neighbouring Sn", "isotope": "79Br", "quadrupole_coupling_size_MHz": 94.3, "highest_NQR_line_MHz": 47.6}, "Br2": {"Vzz_1e21_V_per_m2": 10.2, "asymmetry": 0.48, "Vzz_axis": "towards a neighbouring Sn", "isotope": "79Br", "quadrupole_coupling_size_MHz": 76.3, "highest_NQR_line_MHz": 39.6}}}, "structure": {"cell": {"a": 7.993, "c": 18.933}, "sites": [["Ca", "3a", 0, 0, 0], ["In", "3a", 0, 0, 0.2225], ["In", "3a", 0, 0, 0.7217], ["Sn", "3a", 0, 0, 0.4995], ["Br", "9b", 0.0137, 0.5991, 0.2609], ["Br", "9b", 0.0304, 0.4143, 0.7621]], "relaxed_in": "r²SCAN+rVV10", "starting_structure": "a calculated one from the Alexandria database"}, "ground_state": {"method": "r²SCAN+rVV10", "program": "dft", "energy_above_hull_meV_per_atom": 60, "magnetic_order": "none"}, "notes_on_the_results": {"notes": ["By Löwdin's projections, Br1's p orbital along the axis of Vzz holds 1.73 electrons, and the two across it 1.85 each on average; Br2's p orbital along the axis of Vzz holds 1.73 electrons, and the two across it 1.84 each on average. These counts move charge from anions to cations, so they compare only between sites with like neighbours, and to about 0.03 electron. In our tests an imbalance of under 0.2 electron followed the gradient poorly."]}, "run_times": {"this_property": ["r²SCAN+rVV10 single point with electric field gradients (10 atoms, 5×5×5 k-mesh): 35 s on 4 vCPUs (Intel Xeon).", "r²SCAN+rVV10 single point (10 atoms, 5×5×5 k-mesh): 45 s on 4 vCPUs (Intel Xeon).", "Together these used 5.3 vCPU-minutes."]}}